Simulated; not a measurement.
{"formula": "DyNiGe3", "space_group": "Cmmm", "property": "relaxed structure and formation energy", "method": {"name": "r²SCAN", "program": "our DFT code", "known_error": "On compounds of trivalent lanthanides with 4f in the core in our tests, it missed measured volumes by 1.5% and five formation enthalpies by 0.1 eV per atom on average. Its competing phases and elements may have used one too. Put on one zero, their energies agreed within 0.13 meV per atom in nine of ten, but about one magnetic run in fifty ended in another state."}, "notes": ["A learned potential took the relaxation's first steps, and DFT finished it. No distortion of lower symmetry was looked for, except any that an order of spins or orbitals brings, so the crystal may be unstable against one.", "The hull is built from a list of measured and predicted phases of these elements, in the same method. Most of those were relaxed by a learned potential and then loosely by DFT, which in a few left the potential's cell as it was.", "The states at the Fermi level are averaged over about 0.1 eV.", "A label such as Ge1 counts that element's sites, in the structure's order.", "The formation energy is relative to hcp Dy (taken without spin, though weak 5d moments would lower it by about 20 meV per atom), ferromagnetic fcc Ni and diamond Ge.", "Dy is calculated as trivalent, with its 4f electrons held in the core, so their moment and levels are left out. Its PAW file is pslibrary's, regenerated with an added f projector that was set by agreement with VASP.", "Holding 4f in the core leaves false steps in formation energy from one lanthanide to the next. The energy above the hull mostly cancels these steps. A frozen 4f shell overstates the lanthanides' contraction. In our r²SCAN tests against measured cells, insulators' volumes were typically 2% too large with Pr or Nd and 1 to 2% too small with Dy to Tm, against 0.5% too large with Y, La or Lu."], "structure": {"cell": {"a": 4.066, "b": 21.454, "c": 4.067}, "sites": [["Dy", "4i", 0, 0.1684, 0], ["Ni", "4j", 0, 0.3897, 0.5], ["Ge", "4i", 0, 0.4427, 0], ["Ge", "4j", 0, 0.0575, 0.5], ["Ge", "4j", 0, 0.2835, 0.5]], "relaxed_in": "r²SCAN", "before_relaxation": {"source": "a calculated one from the Materials Project", "space_group": "Cmmm", "cell": {"a": 4.058, "b": 21.47, "c": 4.075}, "sites": [["Dy", "4i", 0, 0.1686, 0], ["Ni", "4j", 0, 0.3896, 0.5], ["Ge", "4i", 0, 0.4426, 0], ["Ge", "4j", 0, 0.0575, 0.5], ["Ge", "4j", 0, 0.2837, 0.5]]}}, "values": {"formation_energy_eV_per_atom": -0.614, "energy_above_hull_meV_per_atom": 0, "band_gap_eV": 0.0, "states_at_fermi_level_per_eV_per_atom": 0.25, "unenhanced_sommerfeld_coefficient_mJ_per_K2_per_mol_of_atoms": 0.58, "density_g_per_cm3": 8.22, "volume_Å3_per_atom": 17.74, "magnetic_order_without_4f_moments": "none", "dimensions_of_bonding": 3, "is_polar": false, "nearest_neighbours_Å": {"Ni–Ge": 2.28, "Dy–Ge": 3.05}, "neighbours": {"Dy": "10 Ge (4 at 3.05, 4 at 3.13 and 2 at 3.20 Å) and 4 Ni at 3.13 Å", "Ni": "5 Ge (1 at 2.28 and 4 at 2.33 Å) and 4 Dy at 3.13 Å", "Ge1": "2 Ni at 2.33 Å, 1 Ge at 2.46 Å and 2 Dy at 3.13 Å [4 more Ge at 2.88 Å]", "Ge2": "2 Ni at 2.33 Å, 1 Ge at 2.47 Å and 2 Dy at 3.13 Å [4 more Ge at 2.88 Å]", "Ge3": "1 Ni at 2.28 Å, 2 Ge at 2.49 Å and 6 Dy (4 at 3.05 and 2 at 3.20 Å)"}, "lowest_mixture_of_other_formulas": [{"formula": "DyNiGe2", "space_group": "Cmcm", "share_of_atoms": 0.8, "formation_energy_eV_per_atom": -0.752, "structure_is_from": "the Materials Project"}, {"formula": "Ge", "share_of_atoms": 0.2}], "energy_above_that_mixture_meV_per_atom": -12}, "notes_on_the_results": {"notes": ["Learned potentials relaxed some other structures of this formula and put them higher, and DFT didn't calculate them. The nearest is in space group I4mm, and is estimated to lie about 105 meV per atom higher.", "The relaxed crystal is itself among the listed phases, one from the Materials Project, and the Materials Project or the COD lists a sample in its space group.", "No lower state came from starting with parallel or opposed spins."]}, "run_times": {"relaxation_and_ground_state": ["The learned potential PET-OMat, first guess at the structure, which DFT may not use (10 atoms): 8 s on 4 vCPUs (AMD EPYC).", "Our DFT code, r²SCAN single point, 10 runs (10 atoms): from 11 s (200 k-points, light settings) to 41 s (60 k-points, spin-polarised) on 4 vCPUs (AMD EPYC), summing to 4.0 min.", "Our DFT code, r²SCAN single point, 4 runs (20 atoms, spin-polarised, light settings): from 16 s (135 k-points) to 23 s (144 k-points) on 16 vCPUs (AMD EPYC), summing to 73 s.", "Our DFT code, r²SCAN relaxation (10 atoms, 243 k-points, 6 steps): 11 s on 16 vCPUs (AMD EPYC).", "Our DFT code, r²SCAN single point with band energies (10 atoms, 240 k-points, bands at 254 k-points): 19 s on 16 vCPUs (AMD EPYC).", "Together these used 44 vCPU-minutes."]}}